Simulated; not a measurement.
{"formula": "InGaP2", "space_group": "I-42d", "property": "point defect", "of": {"defect": "Ga vacancy"}, "method": {"name": "r²SCAN supercell at one k-point, searched from several starting structures in PBEsol, corrected for its size, and set against HSE06's band edges", "program": "VASP 6.6.1, with our DFT code for the band edges and the permittivity, and pydefect 0.10.1 for the correction", "known_error": "This sort of defect wasn't checked systematically, but donors' levels deeper than 0.1 eV were 0.4 eV from measured ones on average, and anion vacancies' 0.6 eV; formation energies were 0.5 eV off for Schottky and Frenkel pairs, nearly all in halides, and a like calculation of neutral oxygen vacancies was 0.8 eV off."}, "notes": ["Charges from +3 to −3 were calculated, in a supercell of 48 atoms whose images lie 10.6 Å apart. There, at one mean-value k-point, away from Γ, VASP relaxed 40 defect structures with PBEsol, and then, with r²SCAN, the best at each charge that the defect held. A relaxation stops, often at its first step in the second functional, once it is predicted to gain under 4 meV more in the first or 8 meV in the second, and that gain is counted. One that runs out of steps may have up to 50 meV left. The size correction (after Kumagai and Oba) uses a static permittivity of 12.1 to 12.2 by axis.", "The remaining notes are on the crystal's structure and ground state.", "The gap in r²SCAN is typically 20 to 30% too narrow, by our tests."], "caution": "Some of these results are doubtful; see the notes after them.", "structure": {"cell": {"a": 5.69, "c": 11.279}, "sites": [["In", "4a", 0, 0, 0], ["Ga", "4b", 0, 0, 0.5], ["P", "8d", 0.2771, 0.25, 0.125]], "relaxed_in": "r²SCAN", "starting_structure": "a calculated one from the Alexandria database"}, "values": {"host_band_gap_eV": 1.97, "stable_charges": null, "transition_levels": [{"charges": "+3/+1", "above_valence_band_eV": 0.21, "below_conduction_band_eV": 1.76}, {"charges": "+1/-1", "above_valence_band_eV": null, "below_conduction_band_eV": null}, {"charges": "-1/-2", "above_valence_band_eV": null, "below_conduction_band_eV": null}, {"charges": "-2/-3", "above_valence_band_eV": 1.26, "below_conduction_band_eV": 0.7}], "formation_energy_with_fermi_level_at_valence_band_top_eV": {"+3": 1.23, "+2": 1.86, "+1": 1.65, "0": 2.96, "-1": null, "-2": 5.0, "-3": 6.27}, "formation_energy_with_fermi_level_in_mid_gap_eV": null, "growth_for_these_energies": {"favours_the_defect": "most", "chemical_potentials_from_elements_at_0_K_eV": {"Ga": -1.05}, "in_equilibrium_with": ["the phases into which the crystal would decompose, in its place", "elemental P", "solid GaP from the Materials Project"]}, "opposite_growth": {"chemical_potentials_from_elements_at_0_K_eV": {"Ga": -0.3}, "in_equilibrium_with": ["the phases into which the crystal would decompose, in its place", "elemental In", "solid GaP from the Materials Project", "solid InP from the Materials Project"], "adds_to_formation_energy_eV": 0.75}, "unpaired_electrons": {"+3": 0, "+1": 0, "-1": 0, "-2": 1, "-3": 0}, "capture_of_a_carrier": {"charge_before": -3, "captures": "hole", "zero_phonon_line_eV": 1.26, "relaxation_energy_eV": 0.13, "mean_phonon_energy_meV": 22, "huang_rhys_factor": null, "classical_barrier_to_nonradiative_capture_eV": null, "emission_peak_if_radiative_eV": 1.13, "emission_width_at_300_K_eV": 0.2}}, "ground_state": {"method": "r²SCAN", "program": "our DFT code", "energy_above_hull_meV_per_atom": 12, "magnetic_order": "none"}, "notes_on_the_results": {"notes": ["Aligned by the mean electrostatic potential, HSE06's valence-band top lies 0.25 eV below r²SCAN's, and its conduction-band bottom 0.13 eV above r²SCAN's, whose gap is 1.59 eV with the supercell's settings. Unless it is said below, a deep level stays put while those edges move, so its depth changes by that edge's shift.", "The level (+3/+1) takes more than one electron at once (negative U), and there the charge +2 lies 0.42 eV higher.", "At a charge of −3, its 4 nearest P (at first 2.37 Å away) move about 0.15 Å inwards. At a charge of −2, with one unpaired electron and 54% of the atoms' spin on two P, its 4 nearest P (at first 2.37 Å away) move about 0.15 Å inwards. At a charge of +1, one P atom nearby moves 2.4 Å, into the empty site, and then has 3 P at 2.24 to 2.27 Å. At a charge of +3, one P atom nearby moves 2.3 Å, into the empty site, and then has 3 P at 2.25 Å.", "At a charge of −1 it or the atoms near it can rearrange, but the best such structure that was found misses being stable by 0.42 eV where it comes nearest: one P atom nearby moves 2.4 Å, into the empty site, and then has 3 P at 2.25 to 2.29 Å.", "These energies put the crystal 12 meV per atom above its competing phases of other formulas, which is within the functional's error, so it is taken as level with them, which narrows the chemical potentials' range or fixes them.", "At a charge of −3 the defect can capture a hole from the valence-band top, which frees 1.26 eV. The atoms then move, by 2.0 amu^½ Å in mass-weighted distance, and give 0.13 eV to phonons, so the emission peaks at 1.13 eV. Of that relaxation, 0.03 eV is the correction for the cell's size, mostly for the ions' polarisation beyond it. The motion and its forces are only those within the cell. By the forces that set off that motion, the phonons' mean energy is 22 meV. That makes the band 0.13 eV wide at half its height in the cold, and 0.20 eV at 300 K. The classical barrier to capture and the Huang–Rhys factor are too sensitive to the small forces that were left on the initial structure to be given. Any error in HSE06's gap passes into these energies. Stiff modes rule the phonons' mean energy, so a Huang–Rhys factor made from it would be a lower bound. In our tests in GaN, this method's emission peaks were 0.15 to 0.9 eV too low.", "At a charge of −1 or above, the vacancy's holes can bond the anions around it in many ways. So further starting structures brought those anions together, or moved one towards the empty site. The most promising new structures, if any, were also relaxed in r²SCAN, and count where it finds them clearly lower. A still lower one isn't ruled out. That near the valence-band top, and at so high a charge, (+3/+1) may not lie in the gap at all, given the error of the correction for the cell's size.", "The closed shell at a charge of −1 came out unstable beside a stable open one, from whose structure it wasn't started. So a lower form or spin of it may have been missed, and its energy and levels aren't settled. That charge may be the lowest in mid-gap, so the energy there isn't settled.", "These numbers aren't settled, and are only for information. The charges that came out stable are +3, +1, −2 and −3. With the Fermi level at the valence-band top, the formation energy came out at 4.31 eV at a charge of −1. Counted from the valence-band top, the runs put the level (+1/−2) at 1.12 eV. In mid-gap the formation energy came out at 2.63 eV.", "The size correction reaches 1.8 eV, so the energy at a charge of −3 is less sure. The level (+3/+1) lies inside r²SCAN's own valence band, and would leave the gap if it moved with that edge to HSE06's. At a charge of +1 and +3 it has in effect become P on Ga's site beside a vacancy of P. No barrier to that change was calculated, so a plain vacancy may persist, with other levels. Only the nearest neighbours are listed, so longer bonds may be left out.", "The remaining notes are on the crystal's structure and ground state.", "Learned potentials relaxed some other structures of this formula and put them higher, and DFT didn't calculate them, so one may still be lower."]}, "run_times": {"this_property": ["Our DFT code, r²SCAN single point (8 atoms, 75 k-points): 7 s on 4 vCPUs (AMD EPYC).", "Our DFT code, HSE06 single point with band energies (8 atoms, 75 k-points, bands at 3 k-points): 41 s on 16 vCPUs (Intel Xeon).", "Our DFT code, r²SCAN single point with band energies (8 atoms, 5×5×5 k-mesh, bands at 4 k-points): 5 s on 4 vCPUs (AMD EPYC).", "Our DFT code, r²SCAN DFPT Γ-point phonons, permittivity and Born charges with their ground state (8 atoms, 75 k-points, 8×8×8 k-mesh for the density and further k-points of its own for the field's response): 34 s on 16 vCPUs (AMD EPYC).", "pydefect, finite-size charge corrections, 44 runs: 2 to 3 s each on 4 vCPUs, summing to 93 s.", "Its runs, timed or not, include those on the perfect crystal, and any on an element, but not those behind its hull of competing phases."]}}